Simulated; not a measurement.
{"formula": "AgBi2Se3Cl", "space_group": "P2_1/m", "property": "orbital make-up of the electronic states", "method": {"name": "r²SCAN+rVV10, with Löwdin's projections of the states", "program": "our DFT code", "known_error": "In our tests on 61 crystals, our DFT code and VASP agreed within 0.05 eV on a centre and 1 point on a share nine times in ten, but another choice of orbitals often changes a share by 10 to 60% of itself, and typically moves a centre by 0.1 eV, or by 0.3 for an early metal's d and 0.7 for a metal's p."}, "notes": ["Our DFT code projects the states on free atoms' orbitals, made orthogonal by Löwdin's method, and our own script averages over energy, so counts and shares are approximate.", "A shell's centre is the mean energy of the middle 80% of its filled states, over all its element's atoms, and its marks are the means around their 10% and 90% points. Its count includes its share of the bonds, so a formally empty shell has one too.", "The shares of the highest filled and the lowest empty state are means over any states that are degenerate with them. Those within 0.3 eV can differ, since a flatter band nearby can outweigh that state.", "The rest of the states lies in shells that aren't named, such as most elements' outer s, or in no orbital, as between the atoms. Most metals' empty p shells aren't projected on, so their neighbours' counts and shares take in part of that weight.", "These states are calculated without spin–orbit coupling, which would split Bi 6p and Se 4p.", "The remaining notes are on the crystal's structure and ground state.", "r²SCAN+rVV10 puts Cu's and Ag's filled d levels too high, so such a compound's gap is typically 0.6 to 1.1 eV too narrow, and can close.", "With spin–orbit coupling a gap in r²SCAN+rVV10 is usually too narrow, so it needn't be nearer the real one than the gap without."], "values": {"filled_shells": {"Ag 4d": {"electrons_per_atom": 9.9, "centre_eV": -3.49, "lower_mark_eV": -4.5, "upper_mark_eV": -1.9}, "Bi 6s": {"electrons_per_atom": 2.0, "centre_eV": -10.48, "lower_mark_eV": -13.8, "upper_mark_eV": -4.6}, "Bi 6p": {"electrons_per_atom": 2.3, "centre_eV": null, "lower_mark_eV": null, "upper_mark_eV": -1.5}, "Se 4p": {"electrons_per_atom": 4.6, "centre_eV": -2.62, "lower_mark_eV": -5.3, "upper_mark_eV": -0.7}, "Cl 3p": {"electrons_per_atom": 5.5, "centre_eV": -3.18, "lower_mark_eV": -4.7, "upper_mark_eV": -1.8}}, "shares_within_0.3_eV_of_the_valence_band_top_percent": {"Se 4p": 73, "Ag 4d": 16, "Bi 6s": 4, "Bi 6p": 3, "Cl 3p": 1, "the rest": 2}, "shares_within_0.3_eV_of_the_conduction_band_bottom_percent": {"Bi 6p": 59, "Se 4p": 15, "Cl 3p": 4, "Bi 6s": 2, "the rest": 21}, "shares_of_the_highest_filled_state_percent": {"Se 4p": 74, "Ag 4d": 18, "Bi 6s": 4, "Cl 3p": 1, "Bi 6p": 1, "the rest": 2}, "shares_of_the_lowest_empty_state_percent": {"Bi 6p": 60, "Se 4p": 12, "Cl 3p": 3, "Bi 6s": 2, "the rest": 23}}, "structure": {"cell": {"a": 8.025, "b": 4.105, "c": 11.145, "beta": 104.13}, "sites": [["Ag", "2e", 0.0488, 0.25, 0.4136], ["Bi", "2e", 0.1912, 0.25, 0.9329], ["Bi", "2e", 0.5334, 0.25, 0.3425], ["Se", "2e", 0.0458, 0.25, 0.151], ["Se", "2e", 0.2024, 0.25, 0.6649], ["Se", "2e", 0.69, 0.25, 0.5884], ["Cl", "2e", 0.5948, 0.25, 0.9021]], "relaxed_in": "r²SCAN+rVV10", "starting_structure": "a measured one from the Crystallography Open Database"}, "ground_state": {"method": "r²SCAN+rVV10", "program": "our DFT code", "energy_above_hull_meV_per_atom": 0, "magnetic_order": "none"}, "notes_on_the_results": {"notes": ["Part of Bi 6p lies far down, among the s bands, which pull its lower mark down to −11.2 eV, and can pull its centre too, which comes out at −4.03 eV, so neither is given as a value.", "Energies are from the valence-band top, and states are counted down to −12 eV, or −17 for Bi 6s, Bi 6p, Se 4p and Cl 3p. A shell may have gaps between its marks, so its centre is a mean and needn't be a level. Weight in a distant band can pull a mark far out, and the centre too."]}, "run_times": {"this_property": ["Our DFT code, r²SCAN+rVV10 single point with density of states (14 atoms, 84 k-points, 490-point k-mesh for the density of states): 37 s on 16 vCPUs (AMD EPYC)."]}}